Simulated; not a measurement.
{"formula": "ZrTiRu", "space_group": "Imma", "property": "electric field gradients and quadrupole couplings", "method": {"name": "r²SCAN", "program": "dft", "known_error": "In our tests on 74 crystals, 83 quadrupole couplings of various elements lay typically 10% from the measured ones, and within 25% four times in five, though small ones can be far off."}, "notes": ["The gradients are for atoms at rest. Vzz is the tensor's principal value of largest size. A coupling is the size of eQVzz/h, for the isotope's tabulated quadrupole moment Q (Stone, IAEA, INDC(NDS)-0833, 2021)."], "caution": "Some of these results are doubtful; see the notes after them.", "structure": {"cell": {"a": 5.483, "b": 5.494, "c": 6.946}, "sites": [["Zr", "4e", 0, 0.25, 0.6362], ["Ti", "4c", 0.25, 0.25, 0.25], ["Ru", "4a", 0, 0, 0]], "relaxed_in": "r²SCAN", "starting_structure": "a calculated one from the Alexandria database"}, "values": {"sites": {"Zr": {"Vzz_1e21_V_per_m2": 3.31, "asymmetry": 0.66, "isotope": "91Zr", "quadrupole_coupling_size_MHz": 14.1, "highest_NQR_line_MHz": 3.94}, "Ti": {"Vzz_1e21_V_per_m2": 3.35, "asymmetry": 0.36, "Vzz_axis": "at 75° to its shortest bond (to Ru)", "isotope": "49Ti", "quadrupole_coupling_size_MHz": 20.0, "highest_NQR_line_MHz": 4.23}, "Ru": {"Vzz_1e21_V_per_m2": -10.0, "asymmetry": 0.2, "isotope": "101Ru", "quadrupole_coupling_size_MHz": 112, "highest_NQR_line_MHz": 33.2}}}, "ground_state": {"method": "r²SCAN", "program": "dft", "energy_above_hull_meV_per_atom": 67, "magnetic_order": "none"}, "notes_on_the_results": {"notes": ["At Zr and Ru, a coarser mesh of k-points may change the gradient by up to a quarter, or by 0.04 × 10²¹ V/m² where it is small."]}, "run_times": {"this_property": ["r²SCAN single point with electric field gradients (6 atoms, 16×16×16 k-mesh): 18 s on 16 vCPUs (AMD EPYC).", "r²SCAN single point with electric field gradients (6 atoms, 12×12×12 k-mesh): 32 s on 4 vCPUs (AMD EPYC).", "Together these used 6.9 vCPU-minutes."]}}